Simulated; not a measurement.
{"material": "amorphous C₈₄Si₉O₇ at 2.307 g/cm³", "family": "covalent amorphous films", "design": {"base": "C", "second": "O", "second_percent": 7, "third": "Si", "third_percent": 9, "fourth": null, "fourth_percent": 0, "packing": 73}, "nominal_atomic_percent": {"C": 84.0, "O": 7.0, "Si": 9.0}, "method": "Learned potentials (NEPs) cooled 6 melts of about 100 atoms (starting temperature 4500 to 4900 K) at 160 to 680 K/ps, at the design's density. Of several coolings of each, the amorphous one of lowest energy was annealed by the learned potential PET-MAD. The amorphous ones were 4 from NEP89. r²SCAN+rVV10 then relaxed each glass's atoms at 0 K. Springs hindered gas molecules from forming while it was hot, and O from bonding to C or H. The density is an input. So fast a quench leaves far more dangling bonds than a real film has, and the composition may really crystallise or unmix. VASP then calculated the cells in r²SCAN+rVV10 at one k-point, without spin. A cell counts as relaxed if no force is over 0.15 eV/Å. A learned potential proposes how the ions follow a strain or a field, and directions in which it slides are pinned. That can leave one cell's modulus a fifth too high. The moduli are Voigt's averages, an upper bound. Neighbours are counted within 0.4 Å of the sum of their covalent radii but not across four-membered rings, and their means are over the atoms other than hydrogen. The mean bond length averages each kind of bond's median, and leaves out bonds to hydrogen. The formation energy is from the elements' crystals and molecules, whose runs had their own cutoff and k-meshes, with no correction. The electrons' responses are plain r²SCAN's. The spectrum is of independent electrons on a finer mesh, with the empty bands raised by HSE06's shift. The index is at 633 nm, from ε∞ in a finite field, with that spectrum's dispersion. A defect's absorption can pull a cell's index below √ε∞.", "check_against_measurements": {"summary": "Against measurements on deposited films, at their measured densities, this method's mean error, and its root-mean-square error in a change, were: Young's modulus 15% high and 31% (9 cases, and 4 with no value); index 31% high and 76% (10 cases, and 7 with no value); dielectric constant κ 4% low and 23% (13 cases, and 1 with no value). Over amorphous materials of all sorts, they were 1% high and 2% for 50 bond lengths, and 1% high and 13% for 53 coordination numbers. The index did no better than predicting no change. No formation energy or thermal conductivity was compared.", "properties": {"Young's modulus": {"bar": "missed, with an error in a change of 31%, against a bar of 22% and 143% for predicting no change", "least_change_taken_as_resolved": "37%"}, "dielectric constant κ": {"bar": "missed, with an error in a change of 23%, against a bar of 15% and 40% for predicting no change", "least_change_taken_as_resolved": "27%"}, "mean bond length": {"bar": "missed, with an error in a change of 2.7% among films, against a bar of 2% and 22% for predicting no change", "least_change_taken_as_resolved": "4%"}, "mean coordination number": {"bar": "missed, with an error in a change of 13% (15% among films), against a bar of 10% and 69% for predicting no change", "least_change_taken_as_resolved": "17%"}}, "failed": {"refractive index": "an error in a change of 76%, against a bar of 3.5% and 18% for predicting no change"}}, "density_g_per_cm3": {"mean": 2.307, "standard_error": 0.0, "cells": 4}, "youngs_modulus_gpa": {"mean": 234.895, "standard_error": 8.838, "cells": 4}, "mean_coordination": {"mean": 3.085, "standard_error": 0.017, "cells": 4}, "mean_bond_length_angstrom": {"mean": 1.524, "standard_error": 0.001, "cells": 4}, "formation_energy_ev_per_atom": {"mean": 0.224, "standard_error": 0.024, "cells": 4}, "pressure_gpa": {"mean": -3.065, "standard_error": 0.843, "cells": 4}, "reuss_lower_bound_on_youngs_modulus_gpa": 167.802, "neighbours": {"C": {"C": {"number": 2.833, "median_distance_angstrom": 1.443}, "Si": {"number": 0.247, "median_distance_angstrom": 1.894}}, "O": {"C": {"number": 0.036, "median_distance_angstrom": 1.442}, "Si": {"number": 1.964, "median_distance_angstrom": 1.637}}, "Si": {"C": {"number": 2.306, "median_distance_angstrom": 1.894}, "O": {"number": 1.528, "median_distance_angstrom": 1.637}, "Si": {"number": 0.111, "median_distance_angstrom": 2.456}}}, "notes_on_the_results": {"remarks": ["2 of the 6 melts ended with crystallites or stacked layers, and are left out.", "Cell 1 gave no response to a field. Its gap in r²SCAN is under 0.25 eV, which is too narrow for a finite field.", "Cell 4 gave no response to a field. Its gap in r²SCAN is under 0.25 eV, which is too narrow for a finite field.", "HSE06's highest filled and lowest empty levels at Γ, which may be a defect's, lie 0.30, 0.54 eV apart in the cells. It puts the six levels on each side of the gap 0.46 eV further apart, on average, than r²SCAN does."]}, "run_times": ["melt and quenches on learned NEPs in LAMMPS, and an anneal on PET-MAD-S 1.6, 6 runs (100 atoms): 5,041 to 6,929 s each on 4 vCPUs (AMD EPYC).", "r²SCAN+rVV10 relaxation in VASP, 4 runs (100 atoms): 382 to 735 s each on 16 vCPUs (AMD EPYC, Intel Xeon).", "a step, with no result, 2 runs: 64 to 80 s each on 16 vCPUs (AMD EPYC, Intel Xeon).", "r²SCAN+rVV10 elastic constants in VASP, 4 runs (100 atoms): 470 to 649 s each on 16 vCPUs (AMD EPYC, Intel Xeon).", "HSE06 levels in VASP, 2 runs (100 atoms): 58 to 94 s each on 16 vCPUs (Intel Xeon).", "r²SCAN optical spectrum in VASP, 2 runs (100 atoms): 230 to 276 s each on 16 vCPUs (Intel Xeon)."]}